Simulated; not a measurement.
{"formula": "LaMg4Al2", "space_group": "Cmmm", "property": "electric field gradients and quadrupole couplings", "method": {"name": "r²SCAN", "program": "dft", "known_error": "In our tests on 74 crystals, 83 quadrupole couplings of various elements lay typically 10% from the measured ones, and within 25% four times in five, though small ones can be far off."}, "notes": ["The gradients are for atoms at rest. Vzz is the tensor's principal value of largest size. A coupling is the size of eQVzz/h, for the isotope's tabulated quadrupole moment Q (Stone, IAEA, INDC(NDS)-0833, 2021). A site's number counts its element's sites in the structure's order."], "caution": "Some of these results are doubtful; see the notes after them.", "structure": {"cell": {"a": 4.498, "b": 16.435, "c": 4.499}, "sites": [["La", "2a", 0, 0, 0], ["Mg", "4i", 0, 0.3185, 0], ["Mg", "4j", 0, 0.1809, 0.5], ["Al", "4j", 0, 0.4229, 0.5]], "relaxed_in": "r²SCAN", "starting_structure": "a calculated one from the Alexandria database"}, "values": {"sites": {"La": {"Vzz_1e21_V_per_m2": 6.31, "asymmetry": 0.07, "isotope": "139La", "quadrupole_coupling_size_MHz": 31.4, "highest_NQR_line_MHz": 6.73}, "Mg1": {"Vzz_1e21_V_per_m2": 0.69, "asymmetry": 0.02, "isotope": "25Mg", "quadrupole_coupling_size_MHz": 3.32, "highest_NQR_line_MHz": 0.995}, "Mg2": {"Vzz_1e21_V_per_m2": 0.63, "asymmetry": 0.44, "isotope": "25Mg", "quadrupole_coupling_size_MHz": 3.02, "highest_NQR_line_MHz": 0.876}, "Al": {"Vzz_1e21_V_per_m2": 0.24, "asymmetry": 0.46, "Vzz_axis": "along b (towards a neighbouring Al)", "isotope": "27Al", "quadrupole_coupling_size_MHz": 0.843, "highest_NQR_line_MHz": 0.243}}}, "ground_state": {"method": "r²SCAN", "program": "dft", "energy_above_hull_meV_per_atom": 24, "magnetic_order": "none"}, "notes_on_the_results": {"notes": ["By Löwdin's projections, Al's p orbital along the axis of Vzz holds 1.00 electrons, and the two across it 1.03 each on average. These counts move charge from anions to cations, so they compare only between sites with like neighbours, and to about 0.03 electron. In our tests an imbalance of under 0.2 electron followed the gradient poorly.", "At La, Mg1 and Mg2, a coarser mesh of k-points may change the gradient by up to a quarter, or by 0.04 × 10²¹ V/m² where it is small."]}, "run_times": {"this_property": ["r²SCAN single point with electric field gradients, 2 runs (7 atoms): 9 s (1,188 k-points) and 14 s (2,250 k-points) on 16 vCPUs (AMD EPYC).", "r²SCAN single point (7 atoms, 540 k-points): 15 s on 4 vCPUs (AMD EPYC).", "Together these used 7.1 vCPU-minutes."]}}